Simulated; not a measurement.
{"material": "amorphous SiO₂/largely crystalline HfO₂ with an oxide layer of 75% Ba and 25% Ga", "family": "dipole layers between amorphous silica and largely crystalline hafnia", "design": {"dopant": "Ba", "codopant": "Ga", "share": 25}, "added_cations_1e14_per_cm2": {"Ba": 5.44, "Ga": 1.81}, "method": "Learned potentials made this structure. NEP89 quenched the two films, and PET-MAD relaxed them, and then, with every mass set to 25 u, melted the middle of the stack at 5000 K, held it at 3200 K for 4.5 ps, cooled it to 1400 K in 9 ps and then to 100 K, and relaxed it. r²SCAN at 500 eV (PAW, Γ point, dipole correction) then relaxed it for up to 12 steps, towards 0.12 eV/Å. Atoms tagged 0 stayed where the potentials put them, and those tagged 2 moved as one body. The undoped stacks' and crystalline oxides' values were calculated beforehand in the DFT code, with the same PAW files. A threshold shift is the vacuum step of a blank, which is the same stack with a layer of HfO₂, less this stack's.", "check_against_measurements": "This method missed its check: for six elements, differences between mean shifts were 0.32 V off, where 0.25 was allowed and predicting no change gives 0.44. That supports a large change's direction, and not its size. The other quantities are unchecked. No measured shift was compared for Ba. No measured shift was compared for Ga.", "limits": "There is no silicon channel, gate metal or fixed charge, and the layer was put at the interface by hand. The potentials have no explicit long-range electrostatics. PET-MAD's energies favour large dipoles more than r²SCAN's do, so it probably exaggerates differences between layers. The slab's free faces can set its gap. The melt's height is fixed by an assumed volume for each oxide, which the added thickness mostly repeats.", "note": "This is one small glass. Its step scatters from glass to glass by 0.6 to 1.2 V, depending on the layer, so only the mean of many is a prediction. A state's shares are as the DFT code divides it among the atoms, and another division would give other shares.", "zero_of_the_shifts": "The blank only adds HfO₂ to HfO₂, which should shift nothing, yet its vacuum step lies 0.26 ± 0.05 V from that of the stack with no layer, for an unknown cause. So the zero of these shifts is unsure by about that much, and those from the blank were mostly more negative than the measured ones.", "threshold_shift_of_all_cells_V": {"mean": -0.986, "standard_error": 0.088, "cells": 128, "mean_from_the_stack_with_no_layer": -0.721}, "r2SCAN": {"vacuum_step_hafnia_less_silica_eV": -1.622, "slab_gap_eV": 3.48, "highest_filled_state_shares": {"O": 0.95, "Si": 0.03, "Hf": 0.0, "Ba": 0.02, "Ga": 0.0}, "lowest_empty_state_shares": {"O": 0.46, "Si": 0.0, "Hf": 0.52, "Ba": 0.0, "Ga": 0.01}, "threshold_shift_V": 0.227, "largest_force_left_eV_per_angstrom": 0.118, "dopants": {"Ba": {"effective_coordination_number": 5.16, "oxygen_bond_angstrom": 2.692, "share_of_its_oxygens_on_Si": 0.67, "share_of_its_oxygens_on_Hf": 0.48}, "Ga": {"effective_coordination_number": 3.92, "oxygen_bond_angstrom": 1.848, "share_of_its_oxygens_on_Si": 0.17, "share_of_its_oxygens_on_Hf": 0.67}}, "Si_O_Si_bridges": 42, "oxygens_on_one_Si": 12, "O_O_bonds": 0}, "structure_from_the_learned_potentials": {"cell_angstrom": [10.5, 10.5, 29.0], "elements": "O O Si O Si O O O O O Si Si O O O O O O O Si O O Si O O O O O Si O O O O Si O Si O Si O O Si O O O Si O O O Si O Si Si Si Si Si O O O O O O O O O Si Si Si Si O Si O Si O O O Hf O O O O O O O Hf Hf O O O O O Hf Hf O O O O O O Hf Hf O O Hf O Hf O O Hf Hf O Hf Hf O O Hf O Hf O O Hf O O O O O O Hf O Hf O O Hf O O O Hf O Hf Hf O O Hf Hf O O O O O O Ba Ba O Ga O Ga Ba Ba O Ba Ba O", "tags": "11101100100001111100010011001010101110101001101101000000001100000111111121221212111222211121221111211111122112211222122221212222112211121122211211111111111111111", "positions_angstrom": [[3.816, 4.026, 18.468], [10.321, 4.691, 9.479], [2.162, 0.593, 9.356], [2.556, 7.418, 8.526], [0.788, 1.564, 11.891], [8.348, 8.486, 15.177], [2.048, 0.667, 7.7], [3.734, 3.728, 5.766], [1.634, 9.574, 9.676], [0.396, 8.59, 7.482], [4.088, 7.032, 8.176], [5.14, 9.681, 6.647], [4.251, 5.845, 7.089], [4.746, 2.673, 11.762], [5.129, 0.091, 12.093], [7.901, 4.097, 12.232], [0.307, 7.367, 9.856], [0.777, 5.808, 11.943], [7.866, 5.01, 7.377], [4.957, 4.532, 6.45], [5.914, 10.472, 7.849], [8.214, 10.489, 9.138], [1.022, 4.642, 8.34], [4.654, 8.32, 7.386], [6.22, 1.381, 10.057], [6.457, 8.69, 9.971], [7.579, 8.41, 7.678], [7.849, 2.363, 8.116], [8.631, 2.578, 12.134], [9.134, 9.117, 5.605], [10.249, 2.81, 12.379], [1.551, 3.405, 7.428], [7.124, 4.35, 9.741], [1.189, 8.236, 8.83], [6.342, 8.684, 13.539], [10.436, 5.941, 10.575], [4.578, 8.045, 11.716], [7.139, 3.821, 8.196], [2.118, 1.994, 12.786], [9.204, 5.132, 5.234], [2.158, 1.842, 14.439], [6.347, 9.361, 5.572], [3.873, 10.435, 5.974], [2.3, 4.959, 9.25], [4.919, 9.187, 12.879], [7.524, 7.031, 5.491], [6.401, 6.235, 11.454], [1.241, 1.603, 10.295], [2.306, 0.413, 6.116], [3.668, 0.83, 9.949], [7.704, 5.474, 5.828], [7.001, 9.549, 8.672], [0.225, 5.644, 5.622], [2.143, 3.384, 5.886], [7.676, 8.526, 6.052], [5.615, 3.677, 7.667], [6.231, 4.824, 5.422], [2.024, 1.841, 5.382], [4.862, 6.636, 9.525], [8.67, 2.084, 10.614], [0.423, 7.21, 5.166], [0.58, 5.734, 7.215], [1.295, 9.807, 5.45], [1.266, 4.502, 5.057], [0.193, 8.676, 5.89], [5.662, 7.464, 10.66], [7.587, 5.193, 11.03], [7.718, 1.482, 9.488], [8.857, 6.152, 10.955], [6.844, 7.913, 14.889], [7.931, 1.728, 13.262], [4.884, 1.287, 10.989], [9.13, 6.911, 22.108], [6.506, 4.688, 17.579], [7.381, 9.664, 23.882], [5.633, 8.375, 23.502], [3.892, 8.196, 20.483], [2.135, 4.391, 21.919], [0.374, 5.672, 20.318], [3.884, 1.981, 23.941], [7.879, 8.278, 19.589], [9.027, 1.756, 18.721], [0.598, 7.486, 15.757], [9.137, 3.132, 23.506], [0.382, 0.547, 22.408], [5.638, 4.383, 21.922], [0.386, 1.981, 23.935], [6.549, 3.041, 19.664], [2.116, 6.862, 18.634], [7.244, 5.87, 20.311], [9.131, 8.376, 23.501], [9.169, 9.927, 19.53], [3.878, 9.665, 23.876], [7.382, 7.223, 23.929], [3.952, 1.116, 20.232], [1.158, 3.086, 19.701], [3.876, 5.522, 20.4], [7.436, 0.385, 20.306], [7.382, 5.792, 22.402], [9.101, 6.567, 19.646], [5.439, 9.75, 18.683], [8.488, 3.168, 15.878], [5.734, 8.237, 19.824], [1.447, 4.727, 17.395], [2.021, 8.382, 20.009], [3.88, 7.225, 23.928], [3.882, 4.42, 23.874], [2.145, 1.23, 19.406], [9.712, 2.966, 20.108], [0.378, 9.666, 23.873], [3.881, 5.794, 22.402], [2.916, 3.525, 16.613], [9.45, 9.72, 17.548], [7.386, 1.979, 23.943], [3.883, 0.547, 22.414], [0.384, 4.422, 23.87], [2.2, 4.89, 19.514], [5.636, 9.634, 21.924], [2.133, 6.913, 22.104], [5.637, 3.129, 23.509], [2.135, 1.661, 22.12], [0.279, 0.662, 20.309], [5.632, 6.907, 22.112], [10.421, 8.284, 19.922], [2.13, 9.637, 21.918], [9.135, 4.386, 21.919], [2.135, 3.133, 23.504], [5.636, 1.658, 22.127], [5.841, 1.139, 19.335], [6.32, 1.646, 17.456], [9.133, 1.662, 22.122], [7.384, 0.544, 22.415], [2.59, 1.784, 17.599], [5.359, 6.743, 18.511], [2.169, 9.837, 18.747], [2.131, 8.377, 23.498], [1.524, 0.452, 14.92], [5.603, 4.787, 19.558], [0.382, 5.796, 22.397], [7.387, 4.42, 23.877], [9.126, 9.636, 21.922], [7.768, 3.08, 17.686], [5.546, 6.108, 16.571], [0.383, 7.226, 23.924], [9.57, 6.685, 17.676], [4.166, 4.945, 15.786], [0.155, 0.196, 12.362], [3.714, 9.208, 13.902], [5.723, 8.127, 16.064], [1.381, 8.681, 13.011], [3.204, 4.684, 11.361], [3.66, 2.118, 15.075], [0.952, 6.481, 17.253], [8.987, 4.363, 18.971], [9.511, 8.203, 16.568], [9.944, 4.797, 14.436], [3.75, 10.066, 16.429], [1.397, 3.159, 15.112], [5.917, 3.048, 14.149], [9.428, 0.783, 15.198], [6.88, 6.255, 14.951]]}, "structure_after_r2SCAN": {"cell_angstrom": [10.5, 10.5, 29.0], "elements": "O O Si O Si O O O O O Si Si O O O O O O O Si O O Si O O O O O Si O O O O Si O Si O Si O O Si O O O Si O O O Si O Si Si Si Si Si O O O O O O O O O Si Si Si Si O Si O Si O O O Hf O O O O O O O Hf Hf O O O O O Hf Hf O O O O O O Hf Hf O O Hf O Hf O O Hf Hf O Hf Hf O O Hf O Hf O O Hf O O O O O O Hf O Hf O O Hf O O O Hf O Hf Hf O O Hf Hf O O O O O O Ba Ba O Ga O Ga Ba Ba O Ba Ba O", "tags": "11101100100001111100010011001010101110101001101101000000001100000111111121221212111222211121221111211111122112211222122221212222112211121122211211111111111111111", "positions_angstrom": [[3.804, 4.2, 18.127], [10.301, 4.687, 9.456], [2.127, 0.613, 9.329], [2.556, 7.418, 8.526], [0.725, 1.619, 11.754], [8.411, 8.654, 14.813], [2.048, 0.667, 7.7], [3.734, 3.728, 5.766], [1.644, 9.578, 9.676], [0.396, 8.59, 7.482], [4.088, 7.032, 8.176], [5.14, 9.681, 6.647], [4.251, 5.845, 7.089], [4.762, 2.761, 11.674], [4.969, 0.152, 12.02], [7.894, 4.135, 12.19], [0.306, 7.376, 9.856], [0.731, 5.802, 11.913], [7.866, 5.01, 7.377], [4.957, 4.532, 6.45], [5.914, 10.472, 7.849], [8.216, 10.483, 9.145], [1.022, 4.642, 8.34], [4.654, 8.32, 7.386], [6.214, 1.376, 10.037], [6.452, 8.697, 9.964], [7.579, 8.41, 7.678], [7.849, 2.363, 8.116], [8.592, 2.607, 12.058], [9.134, 9.117, 5.605], [10.202, 2.84, 12.328], [1.551, 3.405, 7.428], [7.097, 4.376, 9.727], [1.189, 8.236, 8.83], [6.34, 8.76, 13.239], [10.411, 5.942, 10.534], [4.481, 8.063, 11.579], [7.139, 3.821, 8.196], [2.108, 2.079, 12.541], [9.204, 5.132, 5.234], [2.172, 1.971, 14.187], [6.347, 9.361, 5.572], [3.873, 10.435, 5.974], [2.276, 4.975, 9.267], [4.847, 9.208, 12.726], [7.524, 7.031, 5.491], [6.385, 6.267, 11.454], [1.132, 1.627, 10.156], [2.306, 0.413, 6.116], [3.619, 0.929, 9.899], [7.704, 5.474, 5.828], [7.001, 9.549, 8.672], [0.225, 5.644, 5.622], [2.143, 3.384, 5.886], [7.676, 8.526, 6.052], [5.615, 3.677, 7.667], [6.231, 4.824, 5.422], [2.024, 1.841, 5.382], [4.897, 6.605, 9.486], [8.676, 2.141, 10.538], [0.423, 7.21, 5.166], [0.58, 5.734, 7.215], [1.295, 9.807, 5.45], [1.266, 4.502, 5.057], [0.193, 8.676, 5.89], [5.644, 7.47, 10.624], [7.559, 5.229, 11.002], [7.708, 1.474, 9.47], [8.833, 6.182, 10.901], [6.911, 8.058, 14.587], [7.846, 1.705, 13.102], [4.845, 1.361, 10.925], [9.1, 7.108, 21.727], [6.478, 4.87, 17.219], [7.351, 9.861, 23.501], [5.603, 8.572, 23.121], [3.871, 8.393, 20.144], [2.105, 4.588, 21.537], [0.351, 5.86, 19.94], [3.855, 2.178, 23.56], [7.854, 8.466, 19.212], [9.005, 1.954, 18.353], [0.636, 7.693, 15.42], [9.107, 3.329, 23.125], [0.352, 0.744, 22.027], [5.609, 4.58, 21.54], [0.356, 2.178, 23.554], [6.528, 3.227, 19.302], [2.113, 7.053, 18.287], [7.215, 6.062, 19.936], [9.101, 8.573, 23.12], [9.139, 10.113, 19.17], [3.848, 9.862, 23.495], [7.352, 7.42, 23.548], [3.916, 1.3, 19.874], [1.129, 3.276, 19.325], [3.847, 5.726, 20.028], [7.404, 0.588, 19.926], [7.352, 5.989, 22.021], [9.073, 6.761, 19.278], [5.416, 9.946, 18.331], [8.439, 3.325, 15.534], [5.705, 8.43, 19.462], [1.44, 4.916, 17.038], [2.001, 8.571, 19.651], [3.85, 7.422, 23.547], [3.852, 4.617, 23.493], [2.109, 1.418, 19.052], [9.684, 3.171, 19.729], [0.348, 9.863, 23.492], [3.851, 5.991, 22.021], [2.919, 3.714, 16.273], [9.456, 9.895, 17.204], [7.357, 2.176, 23.562], [3.853, 0.744, 22.033], [0.354, 4.619, 23.488], [2.178, 5.076, 19.155], [5.606, 9.831, 21.542], [2.103, 7.11, 21.723], [5.607, 3.326, 23.128], [2.105, 1.858, 21.739], [0.238, 0.858, 19.939], [5.602, 7.104, 21.731], [10.396, 8.471, 19.57], [2.1, 9.834, 21.537], [9.105, 4.583, 21.538], [2.106, 3.33, 23.123], [5.606, 1.855, 21.746], [5.796, 1.332, 18.975], [6.26, 1.853, 17.091], [9.103, 1.859, 21.741], [7.354, 0.741, 22.034], [2.595, 1.978, 17.279], [5.325, 6.931, 18.158], [2.135, 10.026, 18.398], [2.102, 8.574, 23.116], [1.591, 0.572, 14.688], [5.567, 4.976, 19.193], [0.352, 5.993, 22.015], [7.357, 4.617, 23.496], [9.097, 9.834, 21.541], [7.734, 3.262, 17.336], [5.543, 6.303, 16.225], [0.353, 7.423, 23.543], [9.581, 6.872, 17.309], [4.137, 5.16, 15.44], [0.1, 0.261, 12.258], [3.687, 9.135, 13.797], [5.831, 8.318, 15.785], [1.342, 8.721, 12.829], [3.196, 4.722, 11.387], [3.667, 2.294, 14.798], [0.966, 6.674, 16.905], [8.96, 4.558, 18.595], [9.539, 8.388, 16.218], [9.934, 5.0, 14.205], [3.754, 10.224, 16.155], [1.389, 3.288, 14.824], [5.984, 3.152, 14.041], [9.508, 0.945, 14.937], [6.946, 6.405, 14.676]]}, "run_times": ["melt and quench of 2 cells with the learned potential PET-MAD, 64 runs (161 atoms): 2,061 to 5,702 s each on 4 vCPUs (AMD EPYC, Intel Xeon).", "r²SCAN relaxation, 128 runs (161 atoms): 118 to 1,322 s each on 16 vCPUs (AMD EPYC, Intel Xeon).", "HSE06 single point, 4 runs (161 atoms): 533 to 965 s each on 16 vCPUs (AMD EPYC, Intel Xeon)."]}